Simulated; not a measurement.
{"formula": "Tl3La2NpSe6", "space_group": "C2/m", "property": "altermagnetism and spin splitting", "method": {"name": "r²SCAN+rVV10", "program": "dft", "known_error": "Its classing of a given order agreed with a second analysis for all 137 antiferromagnets in our tests, so it is as sure as the calculated order and structure."}, "notes": ["These values belong to the calculated collinear order, which may well not be the real one, and another order would have others.", "The values leave out spin–orbit coupling.", "The remaining notes are on the crystal's structure and ground state.", "A partly filled 5f shell has several states in r²SCAN, and a calculation can end in one that is up to 0.1 eV per atom above the lowest, with another gap and another ranking of the magnetic orders.", "The moments on neptunium are the spins alone, without the orbital moment, which opposes the spin and is usually as large or larger. The real moments on neptunium, and their order, may be quite different, or they may vanish.", "r²SCAN puts the filled 5f levels of neptunium too high and the empty ones too low, so the real gap may be much wider than r²SCAN's.", "With spin–orbit coupling a gap in r²SCAN+rVV10 is usually too narrow, so it needn't be nearer the real one than the gap without.", "r²SCAN+rVV10 can choose the wrong magnetic order, or give one to a crystal that really has none."], "caution": "The crystal's structure or ground state is in some doubt; see the notes after the results.", "values": {"is_altermagnet": false, "largest_spin_moment_within_a_sphere_μB": 3.71}, "structure": {"cell": {"a": 7.532, "b": 13.044, "c": 8.011, "beta": 108.26}, "sites": [["Tl", "2a", 0, 0, 0], ["Tl", "4g", 0, 0.3327, 0], ["La", "4h", 0, 0.1666, 0.5], ["Np", "2d", 0, 0.5, 0.5], ["Se", "4i", 0.2443, 0, 0.7145], ["Se", "8j", 0.2345, 0.3364, 0.7126]], "relaxed_in": "r²SCAN+rVV10", "starting_structure": "a calculated one from the Alexandria database"}, "ground_state": {"method": "r²SCAN+rVV10", "program": "dft", "energy_above_hull_meV_per_atom": 0, "magnetic_order": "antiferromagnetic"}, "notes_on_the_results": {"notes": ["In the calculated order, spins are opposed in 2/3 of the Np–Np pairs at 7.53 Å and in all at 8.01 Å. The real crystal's pattern can be another.", "It isn't an altermagnet, since a translation takes one spin's atoms to the other's, which makes the two spins' bands the same at every k-point. None of the orders that were searched is one.", "The remaining notes are on the crystal's structure and ground state.", "The spins lie 7.5 Å or more apart and hardly couple, so they would be paramagnetic at all but the lowest temperatures.", "The ground state's band edges weren't searched for again with spin–orbit coupling, so its gap with that may be too wide."]}}